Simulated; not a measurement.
{"formula": "BaNiF6", "space_group": "R-3m", "property": "relaxed structure and formation energy", "method": {"name": "r²SCAN+U (U = 2.4 eV on Ni)", "program": "dft", "known_error": "On oxides and halides with a U in our tests, it missed measured formation enthalpies by 0.03 eV per atom and volumes by 1% on average. Its competing phases and elements may have used any of our builds. Put on one zero, their energies agreed within 0.13 meV per atom in nine of ten, but about one magnetic run in fifty ended in another state."}, "notes": ["A learned potential took the relaxation's first steps, and DFT finished it. No distortion of lower symmetry was looked for, except any that an order of spins or orbitals brings, so the crystal may be unstable against one.", "The hull is built from a list of measured and predicted phases of these elements, in the same method. Most of those were relaxed by a learned potential and then loosely by DFT, which in a few left the potential's cell as it was.", "The energies of the metals with a U, and of O₂, F₂ and Cl₂, each have a shift that is fitted to measured formation enthalpies.", "In our tests on fluorides of Cr and Co, the method favoured the metal's higher valence by about 0.2 eV per metal atom, which bears on the energy above the hull.", "A crystal with this formula and space group has been made, but this one began from another, predicted structure, and needn't have the same arrangement of atoms.", "The formation energy is relative to bcc Ba, Ni's fitted energy and F₂'s fitted energy.", "In a compound of low-spin Fe, Co or Ni without moments, the gap in r²SCAN+U can be too wide as well as too narrow."], "structure": {"cell": {"a": 5.173, "c": 14.16}, "sites": [["Ba", "3a", 0, 0, 0], ["Ni", "3b", 0, 0, 0.5], ["F", "18h", 0.1602, 0.8398, 0.427]], "relaxed_in": "r²SCAN+U (U = 2.4 eV on Ni)", "before_relaxation": {"source": "a calculated one from the Alexandria database", "space_group": "R-3m", "cell": {"a": 5.249, "c": 14.419}, "sites": [["Ba", "3a", 0, 0, 0], ["Ni", "3b", 0, 0, 0.5], ["F", "18h", 0.1598, 0.8402, 0.4271]]}}, "values": {"formation_energy_eV_per_atom": -2.66, "energy_above_hull_meV_per_atom": 27, "band_gap_eV": 2.68, "gap_is_direct": false, "least_direct_gap_eV": 2.71, "density_g_per_cm3": 4.71, "volume_Å3_per_atom": 13.68, "magnetic_order": "none", "dimensions_of_bonding": 3, "is_polar": false, "nearest_neighbours_Å": {"Ni–F": 1.77, "Ba–F": 2.91}, "neighbours": {"Ba": "12 F at 2.91 Å", "Ni": "6 F at 1.77 Å [NiF₆ octahedron]", "F": "1 Ni at 1.77 Å and 2 Ba at 2.91 Å"}, "shortest_distances_of_other_pairs_Å": {"Ba–Ni": 3.81}, "lowest_mixture_of_other_formulas": [{"formula": "BaNiF5", "space_group": "P2_12_12_1", "share_of_atoms": 0.875, "formation_energy_eV_per_atom": -2.958, "structure_is_by_analogy": true}, {"formula": "F2", "share_of_atoms": 0.125}], "energy_above_that_mixture_meV_per_atom": -72}, "notes_on_the_results": {"notes": ["Through its 12 F, Ba shares edges with 6 Ba and 6 Ni. Through its 6 F, Ni shares edges with 6 Ba.", "The crystal lies 27 meV per atom above another structure of this formula, one from the Materials Project in space group R-3m too but with its atoms arranged differently. That structure has a formation energy of −2.687 eV per atom and 13.5 Å³ per atom, and is listed with 8 atoms in its primitive cell. On its own mesh of k-points, that structure's gap is 2.4 eV in r²SCAN+U.", "No lower state came from starting with parallel spins.", "Occupations of the d shells' natural orbitals, out of 1 for each spin, with U = 2.4 eV on Ni: Ni, 1.00 × 3, 0.47 × 2 in both spins.", "A run that starts from free atoms' orbitals, with high parallel spins, ends instead in a metal with moments of 1.6 μB. That lies 191 meV per atom above the lowest state that a search of the orbitals finds, with both on a starting guess that a learned potential had relaxed and DFT hadn't.", "The band gap is indirect, from the zone-boundary point k = (0, 0, 1.5) to the zone-boundary point k = (0, 0.5, 1). The least direct gap lies at the zone-boundary point k = (0, 0.5, 1). Here k is in the reciprocal axes of the conventional cell."]}, "run_times": {"relaxation_and_ground_state": ["The learned potential PET-OMat, first guess at the structure, which DFT may not use (8 atoms): 8 s on 4 vCPUs (Intel Xeon).", "r²SCAN+U single point, 11 runs (8 atoms): from 4 s to 23 s (both of those: 108 k-points, spin-polarised) on 4 vCPUs, summing to 1.9 min.", "r²SCAN+U search for the lowest filling of the orbitals, 2 runs (8 atoms, 25 k-points, spin-polarised, light settings): 8 to 11 s each on 4 vCPUs (AMD EPYC).", "r²SCAN+U relaxation (8 atoms, 108 k-points, 7 steps): 5 s on 4 vCPUs (AMD EPYC).", "r²SCAN+U single point (8 atoms, 108 k-points, spin-polarised): 35 s on 4 vCPUs (Intel Xeon).", "r²SCAN+U single point with band energies, 2 runs (8 atoms, 7×7×7 k-mesh): 9 s (bands at 19 k-points) and 13 s (bands at 67 k-points) on 4 vCPUs (Intel Xeon).", "Together these used 14 vCPU-minutes."]}}